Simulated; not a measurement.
{"formula": "Rb6CrF12", "space_group": "P-1", "property": "Bader charges", "method": {"name": "r²SCAN, with Bader's analysis of the density", "program": "our DFT code", "known_error": "In our tests on over 100 crystals, our DFT code's and VASP's mean charges of an element differed by 0.01 e in the median, and by about 0.3 e at most, in perchlorates, where our DFT code's match a calculation with all the electrons."}, "notes": ["Sites are numbered by element in the order of the structure's list, and are given only where an element's atoms differ by 0.05 e or more.", "A Bader charge is not an oxidation state: in a salt it's usually smaller, and in an alloy it also counts how the atoms share the space.", "Our own script averages the atoms' charges, and gives any maximum of the density on a bond between two like atoms of a non-metal or metalloid to those atoms.", "The remaining notes are on the crystal's structure and ground state.", "r²SCAN can choose the wrong magnetic order, or give one to a crystal that really has none."], "caution": "The crystal's structure or ground state is in some doubt; see the notes after the results.", "values": {"mean_charges_e": {"Rb": 0.91, "Cr": 2.31, "F": -0.65}, "charges_of_unlike_sites_e": {"F1": -0.73, "F2": -0.46, "F3": -0.68, "F4": -0.67, "F5": -0.46, "F6": -0.87}, "mean_basin_volumes_Å3": {"Rb": 26.6, "Cr": 6.4, "F": 17.1}}, "structure": {"cell": {"a": 7.305, "b": 7.458, "c": 7.618, "alpha": 93.12, "beta": 107.08, "gamma": 98.99}, "sites": [["Rb", "2i", 0.1685, 0.6363, 0.2608], ["Rb", "2i", 0.2297, 0.1981, 0.521], ["Rb", "2i", 0.4629, 0.7355, 0.8825], ["Cr", "1a", 0, 0, 0], ["F", "2i", 0.0252, 0.0632, 0.773], ["F", "2i", 0.0916, 0.5897, 0.5979], ["F", "2i", 0.1082, 0.2332, 0.1014], ["F", "2i", 0.2391, 0.939, 0.0582], ["F", "2i", 0.4301, 0.8988, 0.5464], ["F", "2i", 0.4963, 0.5968, 0.2084]], "relaxed_in": "r²SCAN", "starting_structure": "a calculated one from the Alexandria database"}, "ground_state": {"method": "r²SCAN", "program": "our DFT code", "energy_above_hull_meV_per_atom": 42, "magnetic_order": "ferromagnetic", "kind_of_order_is_decided_in_this_method": false}, "notes_on_the_results": {"notes": ["The basins leave out 5% of the cell, where the density is under 0.001 electrons per bohr³.", "The remaining notes are on the crystal's structure and ground state.", "The crystal's relaxation began in space group R-3 with 19 atoms in the primitive cell, and didn't keep that symmetry.", "The magnetic order is undecided, since the lowest states are too close to rank with confidence.", "Without a U, the gap in r²SCAN of a compound with moments on an open d shell can be several times too narrow."]}, "run_times": {"this_property": ["Our DFT code, r²SCAN single point with Bader charges (19 atoms, 120 k-points, spin-polarised): 2.1 min on 16 vCPUs (Intel Xeon)."]}}